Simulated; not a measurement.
{"formula": "TaOAt2", "space_group": "C2/m", "property": "effective masses", "method": {"name": "r²SCAN+rVV10 without spin–orbit coupling or phonons, as the bare bands' conductivity masses, averaged over each edge's carriers at 300 K", "program": "The DFT code and BoltzTraP2 26.3.1", "known_error": "Without spin–orbit coupling, masses in compounds of Tl, Pb, Bi, Po or At can be far off, and in our tests on two lead chalcogenides were about four times the measured ones or more."}, "notes": ["The layers lie in the bc plane.", "A carrier's mass is the harmonic mean over directions.", "The distance to the next band is the least at one k-point, among the states within 0.1 eV of the edge.", "Spin–orbit coupling on its heavy atoms can change the masses markedly.", "Coordinates of k are in the reciprocal axes of the conventional cell.", "The remaining notes are on the crystal's structure and ground state.", "Nearly all the compounds of At from which the hull is built are copies of like elements' compounds, so a missing competing phase is likelier than usual.", "Spin–orbit coupling, left out unless a result names it, is strong in At. In our r²SCAN tests it raised four astatides' formation energies by 0.2 eV per At atom, lowered KAtF₄'s by as much, and narrowed the astatides' gaps by up to 0.9 eV.", "With spin–orbit coupling a gap in r²SCAN+rVV10 is usually too narrow, so it needn't be nearer the real one than the gap without."], "caution": "Some of these results are doubtful; see the notes after them.", "values": {"electron_mass_mₑ": 0.92, "electron_masses_by_direction_mₑ": {"at 6° from c": 0.65, "along b": 0.7, "at 6° from the normal to the bc plane": 3.4}, "electron_mass_within_layers_mₑ": 0.68, "electron_density_of_states_mass_mₑ": 1.1, "effective_density_of_conduction_states_at_300_K_per_cm3": 3e+19, "conduction_bottom_at": "zone-boundary point k = (1, 0, −0.5)", "distance_to_the_next_conduction_band_eV": 0.42, "hole_mass_mₑ": 0.5, "hole_masses_by_direction_mₑ": {"along b": 0.25, "at 7° from the normal to the ab plane": 0.55, "at 7° from a": 5.5}, "hole_mass_within_layers_mₑ": 0.35, "hole_density_of_states_mass_mₑ": 0.85, "effective_density_of_valence_states_at_300_K_per_cm3": 2e+19, "valence_top_at": "Γ", "distance_to_the_next_valence_band_eV": 0.14}, "structure": {"cell": {"a": 15.973, "b": 3.878, "c": 7.629, "beta": 105.45}, "sites": [["Ta", "4i", 0.0005, 0, 0.2987], ["O", "4i", 0.4993, 0, 0.7086], ["At", "4i", 0.1261, 0, 0.0692], ["At", "4i", 0.1567, 0, 0.5897]], "relaxed_in": "r²SCAN+rVV10", "starting_structure": "a guess, made by putting other elements into another crystal's structure, with its cell estimated from like compounds, by learned potentials and a fit to DFT's volumes"}, "ground_state": {"method": "r²SCAN+rVV10", "program": "dft", "energy_above_hull_meV_per_atom": 7, "magnetic_order": "none"}, "notes_on_the_results": {"notes": ["With spin–orbit coupling the valence top is at a point near k = (0.24, 0, −0.03), so the holes' masses may differ from these.", "The remaining notes are on the crystal's structure and ground state.", "One compound that might be among its lowest competing phases, Ta₂At₅ (structure by analogy, space group Ia-3d, with 168 atoms in its primitive cell), went uncalculated, so the energy above the hull may be too low.", "At its size, the gap in r²SCAN+rVV10 is typically 20 to 40% too narrow, by our tests, and can be under half the real one."]}, "run_times": {"this_property": ["r²SCAN+rVV10 single point with band energies, 5 runs (8 atoms, 96 k-points): from 19 s (bands at 80 k-points) to 50 s (bands at 296 k-points) on 16 vCPUs (Intel Xeon), summing to 3.0 min.", "BoltzTraP2, band interpolation and Boltzmann transport (8 atoms, 5 bands, 596 irreducible k-points): 7 s on 4 vCPUs (AMD EPYC).", "Together these used 49 vCPU-minutes."]}}